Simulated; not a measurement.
{"formula": "EuZn5", "space_group": "P6/mmm", "property": "magnetic ground state among collinear orders", "method": {"name": "r²SCAN", "program": "dft", "known_error": "On compounds whose moments are Eu's in our tests, it told rightly whether a magnet has a net moment or is an antiferromagnet in 40 of 65, gave a net moment to 25 of the 51 antiferromagnets, and gave moments to all 6 that have no magnetic order. Its competing phases and elements may have used one too. Put on one zero, their energies agreed within 0.13 meV per atom in nine of ten, but about one magnetic run in fifty ended in another state."}, "notes": ["The moments are spins alone, and a site's is that within a sphere whose radius is about 0.4 of its atom's shortest bond.", "r²SCAN puts Eu's filled 4f levels too high, which narrows the gap of a compound of divalent Eu or closes it, and its volume can be 5% too small.", "r²SCAN can choose the wrong magnetic order in a metal."], "caution": "Some of these results are doubtful; see the notes after them.", "structure": {"cell": {"a": 5.373, "c": 4.198}, "sites": [["Eu", "1a", 0, 0, 0], ["Zn", "2c", "1/3", "2/3", 0], ["Zn", "3g", 0.5, 0, 0.5]], "relaxed_in": "r²SCAN", "starting_structure": "a measured one from the Crystallography Open Database"}, "values": {"magnetic_order": "antiferromagnetic", "kind_of_order_is_decided_in_this_method": true, "net_moment_μB_per_formula_unit": 0.0, "site_moments_μB": {"Eu": [6.77, -6.77]}, "list_of_orders": [{"order": "the ground state's order (spins opposed in all of the Eu–Eu pairs at 4.20 Å and 2/3 at 5.37 Å)", "energy_meV_per_magnetic_atom": -17.5}, {"order": "spins opposed in none of the Eu–Eu pairs at 4.20 Å and 2/3 at 5.37 Å", "energy_meV_per_magnetic_atom": -13.7}, {"order": "spins opposed in all of the Eu–Eu pairs at 4.20 Å and none at 5.37 Å", "energy_meV_per_magnetic_atom": -7.4}, {"order": "parallel spins", "energy_meV_per_magnetic_atom": 0}]}, "ground_state": {"method": "r²SCAN", "program": "dft", "energy_above_hull_meV_per_atom": 0}, "notes_on_the_results": {"notes": ["By their coarse meshes of k-points, the list's energies can be several meV off.", "Its volume ends 5% smaller than in the measured structure from which it began, which is beyond the usual error.", "Spins are opposed in all of the Eu–Eu pairs at 4.20 Å and in 2/3 at 5.37 Å. The spins form alternating (101) layers, 3.1 Å apart.", "This is the lowest state found from four collinear starts. The list's distances and energies, per Eu, are from rougher runs with fewer k-points, on the structure relaxed from parallel spins. With the two compared states relaxed and with the full k-points, this state lies 19.6 meV per Eu below parallel spins.", "By our own fit to the orders' energies, the couplings compete. So a non-collinear order, which this search leaves out, is likely to be lower.", "In its magnetic order, a distortion strains the crystal by up to 0.3%, which is averaged out in the structure that is given."]}}